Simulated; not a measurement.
{"formula": "PtS2", "space_group": "Fd-3m", "property": "Bader charges", "method": {"name": "r²SCAN, with Bader's analysis of the density", "program": "our DFT code", "known_error": "In our tests on over 100 crystals, our DFT code's and VASP's mean charges of an element differed by 0.01 e in the median, and by about 0.3 e at most, in perchlorates, where our DFT code's match a calculation with all the electrons."}, "notes": ["A Bader charge is not an oxidation state: in a salt it's usually smaller, and in an alloy it also counts how the atoms share the space.", "Our own script averages the atoms' charges, and gives any maximum of the density on a bond between two like atoms of a non-metal or metalloid to those atoms.", "The values leave out spin–orbit coupling.", "The remaining notes are on the crystal's structure and ground state.", "The gap in r²SCAN is typically 20 to 30% too narrow, by our tests."], "values": {"mean_charges_e": {"Pt": 0.54, "S": -0.27}, "mean_basin_volumes_Å3": {"Pt": 15.9, "S": 23.3}}, "structure": {"origin_choice": 2, "cell": {"a": 10}, "sites": [["Pt", "16c", 0, 0, 0], ["S", "32e", 0.2385, 0.2385, 0.2385]], "relaxed_in": "r²SCAN", "starting_structure": "a calculated one from the Alexandria database"}, "ground_state": {"method": "r²SCAN", "program": "our DFT code", "energy_above_hull_meV_per_atom": 0, "magnetic_order": "none"}, "run_times": {"this_property": ["Our DFT code, r²SCAN single point with Bader charges (12 atoms, 6×6×6 k-mesh): 14 s on 4 vCPUs (AMD EPYC)."]}}